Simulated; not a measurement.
{"material": "amorphous SiO₂/largely crystalline HfO₂ with an oxide layer of 50% Li and 50% P", "family": "dipole layers between amorphous silica and largely crystalline hafnia", "design": {"dopant": "Li", "codopant": "P", "share": 50}, "added_cations_1e14_per_cm2": {"Li": 3.63, "P": 3.63}, "method": "Learned potentials made this structure. NEP89 quenched the two films, and PET-MAD relaxed them, and then, with every mass set to 25 u, melted the middle of the stack at 5000 K, held it at 3200 K for 4.5 ps, cooled it to 1400 K in 9 ps and then to 100 K, and relaxed it. r²SCAN at 500 eV (PAW, Γ point, dipole correction) then relaxed it for up to 12 steps, towards 0.12 eV/Å. Atoms tagged 0 stayed where the potentials put them, and those tagged 2 moved as one body. The undoped stacks' and crystalline oxides' values were calculated beforehand in the DFT code, with the same PAW files. A threshold shift is the vacuum step of a blank, which is the same stack with a layer of HfO₂, less this stack's. In trials with P alone, no chain of bonds joined the silica to the hafnia in 3 of 16 cells. The shift of such a cell is that of two separate faces with the oxide between them, and not of a bonded gate stack.", "check_against_measurements": "This method missed its check: for six elements, differences between mean shifts were 0.32 V off, where 0.25 was allowed and predicting no change gives 0.44. That supports a large change's direction, and not its size. The other quantities are unchecked. No measured shift was compared for Li. No measured shift was compared for P.", "limits": "There is no silicon channel, gate metal or fixed charge, and the layer was put at the interface by hand. The potentials have no explicit long-range electrostatics. PET-MAD's energies favour large dipoles more than r²SCAN's do, so it probably exaggerates differences between layers. The slab's free faces can set its gap. The melt's height is fixed by an assumed volume for each oxide, which the added thickness mostly repeats.", "note": "This is one small glass. Its step scatters from glass to glass by 0.6 to 1.2 V, depending on the layer, so only the mean of many is a prediction. A state's shares are as the DFT code divides it among the atoms, and another division would give other shares.", "zero_of_the_shifts": "The blank only adds HfO₂ to HfO₂, which should shift nothing, yet its vacuum step lies 0.26 ± 0.05 V from that of the stack with no layer, for an unknown cause. So the zero of these shifts is unsure by about that much, and those from the blank were mostly more negative than the measured ones.", "threshold_shift_of_all_cells_V": {"mean": -0.717, "standard_error": 0.1, "cells": 127, "mean_from_the_stack_with_no_layer": -0.445}, "r2SCAN": {"vacuum_step_hafnia_less_silica_eV": -1.909, "slab_gap_eV": 4.008, "highest_filled_state_shares": {"O": 0.94, "Si": 0.06, "Hf": 0.0, "P": 0.0, "Li": 0.0}, "lowest_empty_state_shares": {"O": 0.4, "Si": 0.0, "Hf": 0.6, "P": 0.0, "Li": 0.0}, "threshold_shift_V": 0.055, "largest_force_left_eV_per_angstrom": 0.335, "dopants": {"Li": {"effective_coordination_number": 3.32, "oxygen_bond_angstrom": 2.001, "share_of_its_oxygens_on_Si": 0.15, "share_of_its_oxygens_on_Hf": 0.85}, "P": {"effective_coordination_number": 3.95, "oxygen_bond_angstrom": 1.54, "share_of_its_oxygens_on_Si": 0.2, "share_of_its_oxygens_on_Hf": 0.67}}, "Si_O_Si_bridges": 46, "oxygens_on_one_Si": 5, "O_O_bonds": 0}, "structure_from_the_learned_potentials": {"cell_angstrom": [10.5, 10.5, 29.0], "elements": "O O O O O O O O O O Si O O Si O Si O Si Si Si O O Si O Si Si O O O O O O O O O Si Si Si Si O O O O Si Si Si Si O O O O O O Si O Si Si Si O Si Si O O O Si O O O O O O O Hf O O Hf O O O Hf Hf O Hf O Hf Hf Hf Hf O Hf O O Hf O O O Hf Hf Hf O O O O O O O O O O O O Hf Hf O Hf Hf O O O Hf O O Hf O O O O O Hf O O O O O O Hf O O Hf O O O O Hf O P P O O O O Li Li Li O P O Li O P O O O O", "tags": "00000010100110011001011100111000000101111111001101010010101110101011111111121122221111221121212211222221111222121122121111112121212212212211222211111111111111111111", "positions_angstrom": [[5.554, 1.892, 6.406], [6.562, 4.452, 5.898], [10.26, 9.547, 7.843], [0.335, 1.472, 8.962], [4.855, 10.169, 7.77], [3.696, 0.195, 5.43], [0.719, 7.099, 10.46], [0.95, 10.071, 5.517], [1.952, 9.253, 12.566], [6.982, 8.707, 7.871], [5.445, 3.518, 6.7], [3.165, 6.816, 13.662], [3.706, 0.766, 12.213], [2.313, 3.588, 6.334], [0.058, 5.784, 8.109], [3.452, 7.11, 9.671], [1.755, 4.934, 12.638], [0.138, 5.9, 6.494], [1.889, 1.726, 8.566], [4.692, 7.435, 13.695], [4.656, 7.613, 8.676], [2.422, 6.515, 8.572], [1.768, 6.024, 13.83], [7.552, 3.459, 10.012], [2.177, 0.62, 5.89], [10.296, 10.442, 9.172], [5.406, 2.301, 10.902], [2.801, 0.102, 14.627], [7.46, 0.884, 11.417], [8.821, 9.131, 5.813], [3.919, 3.954, 6.242], [5.776, 3.847, 8.29], [0.394, 7.495, 6.145], [2.238, 0.575, 7.498], [6.264, 9.827, 5.63], [3.236, 10.006, 13.108], [7.304, 8.705, 6.258], [3.847, 1.912, 11.074], [1.066, 6.012, 9.318], [0.322, 6.758, 13.708], [8.767, 10.246, 9.688], [6.746, 5.902, 10.318], [2.879, 8.324, 10.541], [2.551, 4.691, 11.23], [7.601, 5.665, 6.34], [6.919, 4.729, 9.094], [7.475, 9.955, 10.61], [4.498, 9.031, 13.435], [7.612, 5.646, 7.963], [3.64, 5.815, 10.729], [9.173, 5.46, 5.894], [2.384, 2.473, 15.262], [2.057, 3.175, 7.881], [10.387, 9.056, 6.301], [0.895, 9.864, 10.169], [5.102, 0.3, 6.286], [7.082, 6.9, 11.594], [5.566, 8.991, 8.636], [1.378, 4.613, 10.111], [1.25, 8.613, 11.142], [6.992, 2.432, 11.181], [7.103, 7.134, 5.803], [5.777, 6.889, 12.596], [1.957, 2.213, 5.468], [9.615, 7.496, 12.906], [1.336, 4.87, 5.984], [5.98, 9.807, 9.964], [8.476, 6.45, 12.36], [3.206, 3.286, 11.617], [10.224, 8.611, 11.979], [2.999, 1.561, 9.749], [7.502, 8.474, 11.31], [6.113, 2.917, 16.182], [0.423, 3.625, 17.098], [8.3, 6.969, 19.804], [1.299, 7.263, 22.038], [6.881, 1.822, 17.622], [8.817, 4.519, 19.104], [8.298, 5.897, 23.514], [10.049, 4.598, 23.142], [4.801, 2.014, 22.041], [4.801, 5.894, 23.51], [10.223, 6.023, 19.473], [8.449, 1.885, 19.937], [2.381, 4.004, 16.717], [7.727, 8.394, 18.228], [6.547, 9.847, 23.14], [6.551, 4.601, 23.141], [1.026, 4.524, 19.58], [6.739, 0.805, 19.344], [6.547, 8.374, 21.748], [3.014, 3.156, 18.47], [1.298, 2.012, 22.042], [1.371, 7.128, 19.96], [1.297, 8.703, 23.563], [8.297, 0.645, 23.517], [5.122, 5.884, 16.746], [10.163, 0.018, 19.53], [10.047, 9.848, 23.141], [3.05, 3.124, 21.756], [10.049, 3.124, 21.754], [8.296, 8.704, 23.56], [4.802, 3.454, 23.567], [10.09, 8.602, 18.316], [5.216, 7.111, 15.202], [4.287, 7.074, 19.924], [5.112, 4.488, 19.754], [4.795, 0.645, 23.513], [10.049, 8.374, 21.751], [3.049, 8.375, 21.751], [6.286, 6.886, 18.18], [8.298, 7.262, 22.035], [3.257, 4.997, 19.632], [0.254, 6.421, 17.447], [4.798, 7.263, 22.036], [3.05, 4.598, 23.143], [1.073, 1.842, 19.917], [1.299, 5.893, 23.511], [4.01, 9.92, 18.819], [6.871, 5.309, 19.344], [1.587, 9.916, 19.648], [2.002, 8.259, 17.414], [2.924, 8.4, 19.312], [3.295, 5.734, 17.706], [8.3, 3.455, 23.567], [8.266, 9.768, 19.65], [10.046, 5.845, 21.555], [9.958, 1.142, 17.942], [8.299, 2.012, 22.042], [4.874, 1.636, 19.91], [1.298, 3.452, 23.57], [3.041, 0.596, 21.556], [6.361, 9.738, 18.084], [3.049, 5.847, 21.556], [10.044, 0.596, 21.557], [2.997, 1.115, 19.227], [4.798, 8.702, 23.564], [6.546, 0.596, 21.556], [10.192, 2.974, 18.837], [4.414, 4.14, 15.982], [1.296, 0.644, 23.515], [6.55, 5.846, 21.553], [6.551, 3.125, 21.753], [3.047, 9.85, 23.141], [2.67, 0.768, 17.074], [8.938, 8.413, 15.64], [7.972, 3.276, 14.091], [8.38, 9.646, 16.302], [7.479, 3.125, 12.604], [0.051, 8.402, 15.871], [6.517, 4.532, 17.417], [8.514, 1.037, 16.56], [4.876, 10.18, 17.122], [10.149, 4.941, 15.881], [8.369, 7.243, 16.43], [3.125, 1.193, 15.682], [1.627, 5.185, 15.199], [0.85, 3.415, 13.939], [4.664, 1.371, 15.754], [0.544, 7.917, 17.294], [8.779, 8.328, 14.134], [9.435, 3.647, 14.174], [7.004, 4.269, 14.77], [7.636, 1.994, 14.936]]}, "structure_after_r2SCAN": {"cell_angstrom": [10.5, 10.5, 29.0], "elements": "O O O O O O O O O O Si O O Si O Si O Si Si Si O O Si O Si Si O O O O O O O O O Si Si Si Si O O O O Si Si Si Si O O O O O O Si O Si Si Si O Si Si O O O Si O O O O O O O Hf O O Hf O O O Hf Hf O Hf O Hf Hf Hf Hf O Hf O O Hf O O O Hf Hf Hf O O O O O O O O O O O O Hf Hf O Hf Hf O O O Hf O O Hf O O O O O Hf O O O O O O Hf O O Hf O O O O Hf O P P O O O O Li Li Li O P O Li O P O O O O", "tags": "00000010100110011001011100111000000101111111001101010010101110101011111111121122221111221121212211222221111222121122121111112121212212212211222211111111111111111111", "positions_angstrom": [[5.554, 1.892, 6.406], [6.562, 4.452, 5.898], [10.26, 9.547, 7.843], [0.335, 1.472, 8.962], [4.855, 10.169, 7.77], [3.696, 0.195, 5.43], [0.732, 7.1, 10.457], [0.95, 10.071, 5.517], [1.932, 9.284, 12.54], [6.982, 8.707, 7.871], [5.445, 3.518, 6.7], [3.155, 6.909, 13.531], [3.684, 0.809, 12.17], [2.313, 3.588, 6.334], [0.058, 5.784, 8.109], [3.452, 7.12, 9.654], [1.752, 5.006, 12.569], [0.138, 5.9, 6.494], [1.889, 1.726, 8.566], [4.681, 7.506, 13.596], [4.656, 7.613, 8.676], [2.414, 6.541, 8.556], [1.776, 6.101, 13.756], [7.582, 3.448, 9.948], [2.177, 0.62, 5.89], [10.296, 10.442, 9.172], [5.423, 2.342, 10.914], [2.766, 0.183, 14.564], [7.457, 0.895, 11.402], [8.821, 9.131, 5.813], [3.919, 3.954, 6.242], [5.776, 3.847, 8.29], [0.394, 7.495, 6.145], [2.238, 0.575, 7.498], [6.264, 9.827, 5.63], [3.218, 10.048, 13.054], [7.304, 8.705, 6.258], [3.861, 1.954, 11.046], [1.069, 6.022, 9.305], [0.292, 6.791, 13.669], [8.771, 10.262, 9.685], [6.723, 5.885, 10.305], [2.888, 8.325, 10.54], [2.57, 4.719, 11.186], [7.601, 5.665, 6.34], [6.919, 4.729, 9.094], [7.474, 9.965, 10.593], [4.503, 9.107, 13.367], [7.612, 5.646, 7.963], [3.668, 5.82, 10.685], [9.173, 5.46, 5.894], [2.514, 2.712, 14.628], [2.057, 3.175, 7.881], [10.387, 9.056, 6.301], [0.923, 9.871, 10.139], [5.102, 0.3, 6.286], [7.08, 6.907, 11.546], [5.566, 8.991, 8.636], [1.396, 4.617, 10.076], [1.258, 8.621, 11.113], [7.022, 2.445, 11.128], [7.103, 7.134, 5.803], [5.764, 6.932, 12.521], [1.957, 2.213, 5.468], [9.594, 7.517, 12.826], [1.336, 4.87, 5.984], [5.977, 9.816, 9.96], [8.484, 6.443, 12.284], [3.201, 3.314, 11.597], [10.218, 8.641, 11.924], [3.025, 1.584, 9.724], [7.516, 8.474, 11.266], [6.177, 3.046, 15.97], [0.464, 3.732, 16.895], [8.336, 7.177, 19.609], [1.34, 7.524, 21.799], [6.804, 1.77, 17.332], [8.86, 4.741, 18.888], [8.34, 6.159, 23.275], [10.09, 4.859, 22.904], [4.843, 2.275, 21.802], [4.843, 6.156, 23.271], [10.263, 6.247, 19.226], [8.447, 2.143, 19.699], [2.431, 3.935, 16.488], [7.718, 8.535, 18.086], [6.588, 10.108, 22.901], [6.593, 4.863, 22.902], [1.009, 4.729, 19.381], [6.788, 0.949, 19.161], [6.589, 8.636, 21.509], [3.046, 3.42, 18.404], [1.34, 2.274, 21.804], [1.461, 7.335, 19.686], [1.339, 8.964, 23.324], [8.338, 0.906, 23.279], [5.122, 5.955, 16.613], [10.234, 0.198, 19.313], [10.088, 10.11, 22.902], [3.091, 3.385, 21.518], [10.091, 3.386, 21.516], [8.337, 8.965, 23.321], [4.844, 3.716, 23.329], [10.118, 8.782, 18.115], [5.206, 7.194, 15.098], [4.34, 7.457, 19.674], [5.085, 4.778, 19.586], [4.837, 0.906, 23.274], [10.09, 8.635, 21.512], [3.09, 8.637, 21.512], [6.324, 6.978, 17.981], [8.34, 7.524, 21.797], [3.207, 5.243, 19.398], [0.238, 6.612, 17.194], [4.839, 7.524, 21.798], [3.092, 4.859, 22.904], [1.085, 2.046, 19.68], [1.341, 6.155, 23.272], [3.836, 10.26, 18.153], [6.893, 5.464, 19.164], [1.666, 10.126, 19.454], [1.969, 8.465, 17.085], [2.957, 8.666, 18.933], [3.291, 5.878, 17.47], [8.341, 3.716, 23.329], [8.334, 9.975, 19.451], [10.088, 6.107, 21.317], [9.954, 1.305, 17.74], [8.34, 2.273, 21.804], [4.911, 1.786, 19.673], [1.34, 3.713, 23.332], [3.083, 0.858, 21.318], [6.263, 9.774, 18.134], [3.09, 6.108, 21.318], [10.086, 0.857, 21.319], [3.04, 1.372, 18.976], [4.84, 8.964, 23.325], [6.588, 0.858, 21.318], [10.192, 3.167, 18.636], [4.471, 4.204, 15.815], [1.337, 0.905, 23.276], [6.592, 6.108, 21.314], [6.593, 3.386, 21.515], [3.089, 10.111, 22.902], [2.593, 1.627, 16.744], [8.832, 8.539, 15.472], [8.09, 3.394, 13.948], [8.222, 9.762, 16.119], [7.555, 3.197, 12.493], [-0.057, 8.628, 15.659], [6.533, 4.564, 17.29], [8.566, 1.143, 16.34], [5.212, 10.526, 16.795], [10.276, 4.993, 15.596], [8.334, 7.37, 16.295], [3.159, 1.489, 15.304], [1.717, 5.31, 15.143], [0.946, 3.409, 13.525], [4.701, 1.512, 15.413], [0.515, 8.104, 17.034], [8.673, 8.387, 13.973], [9.55, 3.764, 13.986], [7.132, 4.403, 14.62], [7.768, 2.122, 14.797]]}, "run_times": ["melt and quench of 2 cells with the learned potential PET-MAD, 64 runs (164 atoms): 2,331 to 5,961 s each on 4 vCPUs (AMD EPYC, Intel Xeon).", "r²SCAN relaxation, 128 runs (164 atoms): 110 to 1,378 s each on 16 vCPUs (AMD EPYC, Intel Xeon).", "HSE06 single point, 4 runs (164 atoms): 411 to 694 s each on 16 vCPUs (AMD EPYC, Intel Xeon)."]}